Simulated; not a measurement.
{"formula": "CaLa", "space_group": "P4/nmm", "property": "plasma frequency and Fermi velocity", "method": {"name": "r²SCAN", "program": "The DFT code and BoltzTraP2 26.3.1", "known_error": "In our tests on 28 metals, its plasma frequencies missed the measured ones by 13% in the median and were mostly too high, most of all in the magnets Fe and FeSn, at 1.7 and 2.6 times the measured."}, "notes": ["BoltzTraP2 interpolated the bands from 1226 irreducible k-points. The sums over the Fermi surface are at 300 K, without spin–orbit coupling, averaged over magnetic domains. The plasma frequency is Drude's, unscreened. All electrons are taken to have one mean free path λ, which isn't calculated. Correlations that make electrons heavier are left out.", "These are the figures of the magnetic order that is given, and can change much with that order."], "caution": "The crystal's structure or ground state is in some doubt; see the notes after the results.", "values": {"plasma_frequency_eV": 2.21, "rms_fermi_velocity_1e5_m_per_s": 2.74, "resistivity_times_mean_free_path_1e-16_ohm_m2": 29.7, "lowest_plasma_frequency_eV": 2.16, "highest_plasma_frequency_eV": 2.3, "resistivity_times_mean_free_path_along_best_axis_1e-16_ohm_m2": 29.2, "resistivity_times_mean_free_path_along_worst_axis_1e-16_ohm_m2": 30.0}, "structure": {"origin_choice": 2, "cell": {"a": 3.839, "c": 11.152}, "sites": [["Ca", "2c", 0.25, 0.25, 0.1319], ["La", "2c", 0.25, 0.25, 0.6132]], "relaxed_in": "r²SCAN", "starting_structure": "a calculated one from the Alexandria database"}, "ground_state": {"method": "r²SCAN", "program": "dft", "energy_above_hull_meV_per_atom": 14, "magnetic_order": "antiferromagnetic"}, "notes_on_the_results": {"notes": ["The plasma frequency is 2.16 eV in the ab plane and 2.30 along c, with a root mean square of 2.21. On their own k-mesh, these sums have 1.02 states per eV and atom at the Fermi level.", "The resistivity times λ is 30.0 × 10⁻¹⁶ Ω m² in the ab plane and 29.2 along c, with a harmonic mean of 29.7.", "The remaining notes are on the crystal's structure and ground state.", "Learned potentials relaxed some other structures of this formula and put them higher, and DFT didn't calculate them, so one may still be lower.", "DFT often gives a metal weak moments that the real one lacks, so this one's may not be real."]}, "run_times": {"this_property": ["r²SCAN single point with band energies, 7 runs (8 atoms, 768 k-points, spin-polarised): from 1.7 min (bands at 65 k-points) to 3.1 min (bands at 1,226 k-points) on 16 vCPUs (AMD EPYC), summing to 16 min.", "BoltzTraP2, band interpolation and Boltzmann transport, 4 runs (8 atoms, 16 bands): from 3 s (65 irreducible k-points) to 11 s (1,226 irreducible k-points) on 4 vCPUs (AMD EPYC), summing to 22 s.", "Together these used 4.2 vCPU-hours."]}}